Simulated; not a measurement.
{"formula": "Sr2MgAu3Zn4", "space_group": "P-4m2", "property": "electric field gradients and quadrupole couplings", "method": {"name": "r²SCAN", "program": "dft", "known_error": "These runs use's own PAW data, which differ from the ground state's."}, "notes": ["The gradients are for atoms at rest. Vzz is the tensor's principal value of largest size. A coupling is the size of eQVzz/h, for the isotope's tabulated quadrupole moment Q (Stone, IAEA, INDC(NDS)-0833, 2021). A site's number counts its element's sites in the structure's order.", "Spin–orbit coupling is left out, which can move the gradients at and beside Au. In our tests it moved some heavy elements' by next to nothing, and Bi's in Bi₂Se₃ by over half.", "At Sr, Mg, Zn1, Zn2 and Zn3, a coarser mesh of k-points may change the gradient by up to a quarter, or by 0.04 × 10²¹ V/m² where it is small."], "caution": "Some of these results are doubtful; see the notes after them.", "structure": {"cell": {"a": 4.279, "c": 11.679}, "sites": [["Sr", "2g", 0, 0.5, 0.2597], ["Mg", "1a", 0, 0, 0], ["Au", "1b", 0.5, 0.5, 0], ["Au", "2g", 0, 0.5, 0.6326], ["Zn", "1c", 0.5, 0.5, 0.5], ["Zn", "1d", 0, 0, 0.5], ["Zn", "2g", 0, 0.5, 0.8566]], "relaxed_in": "r²SCAN", "starting_structure": "a calculated one from the Alexandria database"}, "values": {"sites": {"Sr": {"Vzz_1e21_V_per_m2": 3.23, "asymmetry": 0.37, "isotope": "87Sr", "quadrupole_coupling_size_MHz": 23.8, "highest_NQR_line_MHz": 3.93}, "Mg": {"Vzz_1e21_V_per_m2": -0.48, "asymmetry": 0.0, "isotope": "25Mg", "quadrupole_coupling_size_MHz": 2.32, "highest_NQR_line_MHz": 0.695}, "Au1": {"Vzz_1e21_V_per_m2": -6.42, "asymmetry": 0.0, "Vzz_axis": "along c", "isotope": "197Au", "quadrupole_coupling_size_MHz": 84.9, "highest_NQR_line_MHz": 42.5}, "Au2": {"Vzz_1e21_V_per_m2": -12.0, "asymmetry": 0.03, "Vzz_axis": "along c (towards a neighbouring Zn)", "isotope": "197Au", "quadrupole_coupling_size_MHz": 159, "highest_NQR_line_MHz": 79.7}, "Zn1": {"Vzz_1e21_V_per_m2": -0.86, "asymmetry": 0.0, "isotope": "67Zn", "quadrupole_coupling_size_MHz": 2.53, "highest_NQR_line_MHz": 0.758}, "Zn2": {"Vzz_1e21_V_per_m2": -0.69, "asymmetry": 0.0, "isotope": "67Zn", "quadrupole_coupling_size_MHz": 2.04, "highest_NQR_line_MHz": 0.613}, "Zn3": {"Vzz_1e21_V_per_m2": -3.9, "asymmetry": 0.64, "isotope": "67Zn", "quadrupole_coupling_size_MHz": 11.5, "highest_NQR_line_MHz": 3.23}}}, "ground_state": {"method": "r²SCAN", "program": "dft", "energy_above_hull_meV_per_atom": 51, "magnetic_order": "none"}, "notes_on_the_results": {"notes": ["At Au1, a coarser mesh of k-points changes the gradient by 7%.", "By Löwdin's projections in the DFT code, Au1's d orbitals hold 9.78 electrons, and dxy + dx²−y² − (dxz + dyz)/2 − dz² is +0.02, with z along the axis of Vzz; Au2's d orbitals hold 9.74 electrons, and dxy + dx²−y² − (dxz + dyz)/2 − dz² is 0.00, with z along the axis of Vzz. These counts move charge from anions to cations, so they compare only between sites with like neighbours, and to about 0.03 electron. A positive imbalance makes Vzz more positive, but uneven p orbitals, which aren't counted, often outweigh it.", "The gradient at Au1 and Au2 is less sure than the known error says. Those of linear gold(I) were 11 to 38% too small, and those of square-planar gold(III) up to 1.9 mm/s off, most of all where the measured one is near zero."]}, "run_times": {"this_property": ["r²SCAN single point with electric field gradients (10 atoms, 1,960 k-points): 3.8 min on 4 vCPUs (Intel Xeon).", "r²SCAN single point with electric field gradients on a coarser k-mesh as a check (10 atoms, 864 k-points): 81 s on 4 vCPUs (Intel Xeon).", "r²SCAN single point (10 atoms, 384 k-points): 25 s on 4 vCPUs (AMD EPYC).", "Together these used 22 vCPU-minutes."]}}